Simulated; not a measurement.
{"formula": "CaSi2O5", "space_group": "P-1", "property": "dielectric response", "method": {"name": "r²SCAN perturbation theory, at 0 K", "program": "dft", "known_error": "In our tests against measurements, in r²SCAN, electronic permittivities of main-group and closed-shell compounds were typically 4% too high (65 crystals), and static ones under 20 were 4% off (85, mostly measured at room temperature)."}, "notes": ["The indices and the reflectance, at normal incidence, hold well below the gap and above the vibrations, and the polarisability is by Clausius and Mossotti's relation. A single permittivity is a mean over directions, and the single index and the reflectance follow from the mean electronic permittivity. The principal indices are listed lowest first, and the birefringence is their spread.", "Tensors have x along a and y in the plane of a and b, and a Born tensor is that of the atom at its site's listed position, with a row for each direction of the field. An element's sites are numbered in the structure's order.", "The listed frequencies are harmonic, at Γ and transverse, with each degenerate set given once. Stability away from Γ wasn't calculated.", "The remaining notes are on the crystal's structure and ground state.", "The measured crystal that matches it was made under high pressure, and may be only metastable at normal pressure.", "The gap in r²SCAN is typically 20 to 30% too narrow, by our tests."], "values": {"static_permittivity": 9.33, "electronic_permittivity": 3.05, "ionic_permittivity": 6.28, "refractive_index": 1.75, "principal_refractive_indices": [1.725, 1.746, 1.769], "birefringence": 0.044, "reflectance_below_the_gap": 0.074, "electronic_polarisability_Å3_per_formula_unit": 8.0, "static_permittivity_tensor": [[10.1, 0.19, -0.17], [0.19, 8.59, -0.26], [-0.17, -0.26, 9.26]], "electronic_permittivity_tensor": [[2.98, 0, 0.01], [0, 3.08, -0.04], [0.01, -0.04, 3.1]], "born_charges_e": [{"site": "Ca1", "mean": 2.46, "tensor": [[2.35, -0.04, 0.06], [-0.04, 2.5, -0.19], [0.05, -0.22, 2.52]]}, {"site": "Ca2", "mean": 2.44, "tensor": [[2.46, -0.06, 0.07], [-0.08, 2.39, -0.08], [0.1, -0.04, 2.47]]}, {"site": "Si1", "mean": 4.09, "tensor": [[4.1, 0.01, -0.3], [0.36, 4.14, 0.07], [-0.11, 0.06, 4.03]]}, {"site": "Si2", "mean": 4.05, "tensor": [[3.87, 0.04, -0.34], [0.35, 4.16, 0.05], [-0.11, 0.1, 4.13]]}, {"site": "Si3", "mean": 3.11, "tensor": [[2.91, 0.23, 0], [-0.04, 3.18, -0.1], [-0.03, -0.08, 3.24]]}, {"site": "Si4", "mean": 3.8, "tensor": [[3.42, -0.22, -0.04], [0, 4.08, -0.09], [-0.04, -0.11, 3.89]]}, {"site": "Si5", "mean": 3.25, "tensor": [[3.09, 0.26, 0.17], [0, 3.21, -0.1], [-0.02, -0.12, 3.44]]}, {"site": "O1", "mean": -1.94, "tensor": [[-1.77, 0.01, 0.27], [0.02, -1.62, 0], [0.2, 0.03, -2.42]]}, {"site": "O2", "mean": -1.85, "tensor": [[-1.76, -0.06, -0.27], [-0.01, -1.82, 0.03], [-0.27, 0.04, -1.98]]}, {"site": "O3", "mean": -1.94, "tensor": [[-1.64, 0.48, 0.37], [0.4, -2.21, -0.18], [0.35, -0.22, -1.95]]}, {"site": "O4", "mean": -1.88, "tensor": [[-1.66, 0.11, 0.04], [0.12, -2.35, 0.23], [0.03, 0.26, -1.63]]}, {"site": "O5", "mean": -1.91, "tensor": [[-2.12, -0.6, 0.1], [-0.56, -2.02, 0.13], [0.09, 0.12, -1.6]]}, {"site": "O6", "mean": -1.9, "tensor": [[-2.16, -0.67, 0.08], [-0.64, -1.92, 0.21], [0.05, 0.18, -1.63]]}, {"site": "O7", "mean": -1.9, "tensor": [[-1.71, 0.32, -0.18], [0.3, -2.24, 0.41], [-0.12, 0.44, -1.76]]}, {"site": "O8", "mean": -1.96, "tensor": [[-1.44, 0.36, 0.18], [0.28, -2.29, -0.33], [0.15, -0.35, -2.15]]}, {"site": "O9", "mean": -1.91, "tensor": [[-1.7, 0.06, 0.18], [0.08, -1.59, 0.04], [0.19, 0.05, -2.43]]}, {"site": "O10", "mean": -1.93, "tensor": [[-2.25, -0.21, -0.7], [-0.18, -1.45, -0.04], [-0.63, -0.04, -2.09]]}], "infrared_active_frequencies_cm-1": [143, 176, 186, 198, 205, 227, 232, 250, 272, 281, 295, 297, 317, 335, 344, 351, 376, 382, 409, 420, 430, 432, 443, 452, 459, 466, 497, 517, 535, 554, 576, 589, 613, 621, 637, 647, 672, 715, 797, 875, 900, 917, 926, 958, 967, 985, 993, 1053], "permittivity_that_each_adds": [0.39, 0.39, 0.44, 0.12, 0.23, 0.01, 0.33, 0.29, 0.11, 0.09, 0.03, 0.01, 0.32, 0.09, 0.06, 0.01, 0.06, 0.08, 0.04, 0.29, 0.19, 0.48, 0.03, 0.15, 0.09, 0.01, 0.52, 0.07, 0.25, 0.03, 0.06, 0.02, 0.08, 0.04, 0.02, 0.05, 0.04, 0.07, 0.03, 0.27, 0.04, 0.05, 0.11, 0.01, 0.02, 0.09, 0.05, 0.0], "other_optical_frequencies_cm-1": [132, 141, 165, 173, 185, 201, 213, 226, 232, 249, 265, 278, 293, 326, 341, 358, 362, 380, 387, 393, 406, 426, 441, 461, 465, 493, 503, 546, 569, 576, 600, 623, 639, 651, 663, 779, 855, 895, 909, 914, 943, 972, 993, 1039, 1067], "highest_polar_longitudinal_frequency_cm-1": 1085}, "structure": {"cell": {"a": 6.52, "b": 7.243, "c": 7.55, "alpha": 69.52, "beta": 81.63, "gamma": 84.79}, "sites": [["Ca", "2i", 0.113, 0.5291, 0.2135], ["Ca", "2i", 0.3181, 0.9587, 0.3202], ["Si", "1a", 0, 0, 0], ["Si", "1h", 0.5, 0.5, 0.5], ["Si", "2i", 0.158, 0.1841, 0.5785], ["Si", "2i", 0.3, 0.7468, 0.778], ["Si", "2i", 0.3739, 0.3016, 0.93], ["O", "2i", 0.0251, 0.8478, 0.2418], ["O", "2i", 0.0696, 0.199, 0.3869], ["O", "2i", 0.1204, 0.8054, 0.9339], ["O", "2i", 0.2167, 0.4961, 0.9002], ["O", "2i", 0.2496, 0.3998, 0.5386], ["O", "2i", 0.2536, 0.1003, 0.9853], ["O", "2i", 0.3263, 0.9984, 0.6338], ["O", "2i", 0.3846, 0.6893, 0.5809], ["O", "2i", 0.4499, 0.6573, 0.2553], ["O", "2i", 0.4778, 0.2761, 0.1231]], "relaxed_in": "r²SCAN", "starting_structure": "a measured one from the Crystallography Open Database"}, "ground_state": {"method": "r²SCAN", "program": "dft", "energy_above_hull_meV_per_atom": 62, "magnetic_order": "none"}, "notes_on_the_results": {"notes": ["Of the 6.28 that the ions add to the mean permittivity, 0.52 comes from the vibration at 497 cm⁻¹ (kinetic energy 68% O and 31% Si). The lowest vibration that adds 0.1 or more is at 143 cm⁻¹ (82% Ca and 12% O), and adds 0.39. The polar vibrations' mean frequency, weighted by what each adds and taken over inverse squares, is 273 cm⁻¹.", "The lowest optical vibration's kinetic energy is 74% Ca and 22% O, and the highest one's 68% O and 31% Si.", "The structure's symmetry forbids piezoelectricity."]}, "run_times": {"this_property": ["r²SCAN DFPT Γ-point phonons, permittivity and Born charges with their ground state (32 atoms, 36 k-points): 39 min on 16 vCPUs (AMD EPYC)."]}}